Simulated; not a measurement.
{"formula": "FeTe2", "space_group": "Pnnm", "property": "point defect", "of": {"defect": "interstitial H"}, "method": {"name": "HSE06 supercell at one k-point, with the atoms held where r²SCAN left them after a search in PBEsol, and corrected for its size", "program": "VASP 6.6.1, with our DFT code for the band gap and the permittivities, our DFT code for the step to the valence-band top, and pydefect 0.10.1 for the correction", "known_error": "Hydrogen's levels were 0.09 eV from measured ones on average in eight semiconductors. Any check of this hybrid's levels against measurement, here or in the notes, used r²SCAN's step from the supercell's highest filled level to the valence-band top. None was repeated with the hybrid's own step, which is used here. That step is calculated in our DFT code, and is taken to be the same in VASP."}, "notes": ["Charges from +1 to −1 were calculated, in a supercell of 48 atoms whose images lie 10.5 Å apart. There, at one mean-value k-point, away from Γ, VASP relaxed twelve defect structures with PBEsol, and then, with r²SCAN, the best at each charge that the defect held. A relaxation stops, often at its first step in the second functional, once it is predicted to gain under 4 meV more in the first or 8 meV in the second, and that gain is counted. One that runs out of steps may have up to 50 meV left. The size correction (after Kumagai and Oba) uses a static permittivity of 21 to 32 by axis.", "Only the nearest neighbours are listed, so longer bonds may be left out.", "HSE06 may make the gap of a non-magnetic compound of Fe far too wide, as it does pyrite's by over 1 eV, so levels may lie nearer one edge or both than is given."], "caution": "The crystal's structure or ground state is in some doubt; see the notes after the results.", "values": {"host_band_gap_eV": 1.09, "stable_charges": [1, -1], "transition_levels": [{"charges": "+1/-1", "above_valence_band_eV": 0.65, "below_conduction_band_eV": 0.44}]}, "structure": {"cell": {"a": 5.246, "b": 6.246, "c": 3.88}, "sites": [["Fe", "2a", 0, 0, 0], ["Te", "4g", 0.2241, 0.363, 0]], "relaxed_in": "r²SCAN", "starting_structure": "a calculated one from the Materials Project"}, "ground_state": {"method": "r²SCAN", "program": "our DFT code", "energy_above_hull_meV_per_atom": 25, "magnetic_order": "none"}, "notes_on_the_results": {"notes": ["VASP then ran HSE06 on two of the defect's structures and on the perfect cell, with the atoms held. Those are the states that were stable in r²SCAN or might become so, and the hybrid hasn't tested any other charge. The valence-band top is the perfect cell's highest level, moved by HSE06's own step from its k-point to the true top, and the gap of 1.1 eV is HSE06's by our DFT code. These values leave out spin–orbit coupling, which narrows the ground state's gap by 0.02 eV. The step from the perfect cell's highest filled level to the valence-band top is 0.45 eV, by two HSE06 runs in our DFT code on r²SCAN's structures: the perfect supercell at its one k-point, and the crystal's own cell on a k-mesh. Having only one k-point shifts that level, usually downwards through the exact exchange, and counting the step from it cancels that error.", "As the Fermi level rises through the gap, the defect's charge goes from +1 to −1. (+1/−1) lies 0.65 eV above the valence-band top and 0.44 eV below the conduction-band bottom. It takes more than one electron at once (negative U), and there the charge 0 lies 0.42 eV higher by a hydrogen-like estimate.", "Counting from the valence-band top, the study from r²SCAN's energies, in the same gap, has (+1/−1) at 0.82 eV.", "At a charge of +1, it has 1 Fe at 1.48 Å. At a charge of −1, it has 1 Te at 1.76 Å.", "The remaining notes are on the crystal's structure and ground state.", "In r²SCAN, a gap as narrow as this crystal's is often half the real one, or less."]}, "run_times": {"this_property": ["Our DFT code, r²SCAN single point (6 atoms, 72 k-points): 6 s on 4 vCPUs (AMD EPYC).", "Our DFT code, HSE06 single point with band energies (6 atoms, 175 k-points, bands at 8 k-points): 2.1 min on 16 vCPUs (AMD EPYC).", "Our DFT code, r²SCAN single point with band energies (6 atoms, 180 k-points, bands at 4 k-points): 8 s on 4 vCPUs (AMD EPYC).", "Our DFT code, r²SCAN DFPT Γ-point phonons, permittivity and Born charges with their ground state (6 atoms, 200 k-points, further k-points of its own for the field's response): 41 s on 16 vCPUs (AMD EPYC).", "pydefect, finite-size charge corrections, 14 runs: 2 to 3 s each on 4 vCPUs (AMD EPYC), summing to 35 s.", "Our DFT code, HSE06 single point of the perfect supercell for the step to the valence-band top (48 atoms, 1 k-point): 58 s on 16 vCPUs (Intel Xeon).", "Our DFT code, HSE06 single point with band edges for the step to the valence-band top (6 atoms, 140 k-points): 38 s on 16 vCPUs (Intel Xeon).", "Its runs, timed or not, include those on the perfect crystal, and the semilocal search for the defect's structures."]}}